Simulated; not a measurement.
{"formula": "Ce6IrBr10", "space_group": "P-1", "property": "Mössbauer parameters", "of": {"nucleus": "193Ir"}, "method": {"name": "r²SCAN", "program": "dft", "known_error": "These runs use the DFT code's usual PAW data, as the ground state did."}, "notes": ["The hyperfine field rests on the calculated magnetic order, leaves out its orbital and dipolar parts, which can be as large, and isn't given as a value. It has hardly been tested at this nucleus, and may be several times off.", "Spin–orbit coupling is left out, which can move the gradients at and beside Ce and Ir. In our tests it moved some heavy elements' by next to nothing, and Bi's in Bi₂Se₃ by over half.", "The gradients are those of the magnetic state, whose order, uneven filling of the orbitals or slight distortion can give a site a gradient or an asymmetry that the structure's symmetry forbids.", "The remaining notes are on the crystal's structure and ground state.", "In our tests on UO₂, CeO₂ and CeF₃, the gap in r²SCAN+U was about 1 to 3 eV too narrow (against the measured gaps in Chen and Kaltsoyannis, J. Phys. Chem. C 126, 11426, 2022; Lukens et al., Chemical Science, 2023; and Itoh et al., Journal of Luminescence, 2009).", "r²SCAN+U can choose the wrong magnetic order, or give one to a crystal that really has none."], "caution": "The crystal's structure or ground state is in some doubt; see the notes after the results.", "values": {"sites": {"Ir": {"isomer_shift_mm_per_s": 3.69, "quadrupole_splitting_mm_per_s": 10.36, "Vzz_1e21_V_per_m2": 67.2, "asymmetry": 0.05, "Vzz_axis": "towards a neighbouring Ce", "contact_hyperfine_field_T": null}}}, "structure": {"cell": {"a": 7.739, "b": 9.447, "c": 9.681, "alpha": 110.37, "beta": 106.95, "gamma": 97.23}, "sites": [["Ce", "2i", 0.0228, 0.8906, 0.6873], ["Ce", "2i", 0.125, 0.761, 0.0465], ["Ce", "2i", 0.377, 0.1999, 0.149], ["Ir", "1a", 0, 0, 0], ["Br", "2i", 0.0899, 0.8337, 0.3677], ["Br", "2i", 0.1932, 0.6344, 0.7351], ["Br", "2i", 0.2558, 0.4648, 0.0829], ["Br", "2i", 0.3712, 0.2858, 0.4694], ["Br", "2i", 0.4494, 0.0759, 0.8263]], "relaxed_in": "r²SCAN+U (U = 1 eV on Ce)", "starting_structure": "a guess, made by putting other elements into another crystal's structure, and relaxing or resizing it with learned potentials"}, "ground_state": {"method": "r²SCAN+U", "program": "dft", "energy_above_hull_meV_per_atom": 0, "magnetic_order": "antiferromagnetic", "kind_of_order_is_decided_in_this_method": false}, "notes_on_the_results": {"notes": ["The parameters are for atoms at rest. Velocities are for the γ ray of 73 keV. They are calculated without the U, on the structure and in the magnetic order that r²SCAN+U gave. The splitting has the sign of eQVzz, for the ground level's tabulated quadrupole moment Q of +751 mb (Stone, IAEA, INDC(NDS)-0833, 2021).", "At Ir the calculation gives a contact hyperfine field of size 34.1 T.", "By Löwdin's projections in the DFT code, Ir's d orbitals hold 7.81 electrons, and dxy + dx²−y² − (dxz + dyz)/2 − dz² is +0.05, with z along the axis of Vzz. These counts move charge from anions to cations, so they compare only between sites with like neighbours, and to about 0.03 electron. A positive imbalance makes Vzz more positive, but uneven p orbitals, which aren't counted, often outweigh it.", "The isomer shift is against Ir metal, from the density at the nucleus by a straight line that is fitted to the measured shifts of 7 sites. So few sites make the known error itself unsure, and five of them are complex ions, which we calculated in salts of our own choice.", "The remaining notes are on the crystal's structure and ground state.", "The magnetic order is undecided, since the lowest states are too close to rank with confidence.", "The electrons with a U may settle in several states, and this is the lowest that a search found in this cell.", "The ground state's band edges weren't searched for again with spin–orbit coupling, so its gap with that may be too wide."]}, "run_times": {"this_property": ["r²SCAN single point with electric field gradients (34 atoms, 32 k-points, spin-polarised): 4.3 min on 16 vCPUs (Intel Xeon).", "r²SCAN single point (34 atoms, 8 k-points, spin-polarised): 7.5 min on 16 vCPUs (Intel Xeon).", "r²SCAN single point, 2 runs (34 atoms, 32 k-points, spin-polarised): 28 to 45 min each on 32 vCPUs.", "r²SCAN single point, with its SCF unconverged, 2 runs (34 atoms, 32 k-points, spin-polarised): 11 to 21 min each on 16 vCPUs.", "Together these used 51 vCPU-hours."]}}